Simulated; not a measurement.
{"formula": "Hf2VAuN", "space_group": "P4/mmm", "property": "magnetic ordering temperature, exchange couplings and magnons", "method": {"name": "r²SCAN linear response, with a classical Monte Carlo", "program": "The DFT code and UppASD 6.0.2"}, "notes": ["The spins are turned slightly, with all the electrons free to relax, and the energy is mapped on E = −Σ J e·e over pairs of unit vectors, so a positive J favours parallel spins.", "The Curie–Weiss temperature is much rougher than an ordering temperature, and can have the wrong sign where couplings compete.", "A coupling's neighbours are the number of such pairs that an atom of its first site has, on average.", "The values leave out spin–orbit coupling.", "The remaining notes are on the crystal's structure and ground state.", "r²SCAN can give a metal moments that are too large, or that the real one lacks, and can choose the wrong order."], "caution": "Some of these results are doubtful; see the notes after them.", "values": {"neel_temperature_K": 532, "mean_field_temperature_K": 878, "curie_weiss_temperature_K": -499, "model_keeps_the_order": true, "magnon_bandwidth_meV": 296, "fastest_magnon_speed_km_per_s": 110, "slowest_magnon_speed_km_per_s": 48, "mean_spins_with_what_they_induce_μB": {"V": 2.15}, "chief_couplings": [{"pair": "V–V", "distance_Å": 4.05, "neighbours": 2, "spins": "opposed", "J_meV": -77.0}, {"pair": "V–V", "distance_Å": 4.39, "neighbours": 4, "spins": "parallel", "J_meV": 12.8}, {"pair": "V–V", "distance_Å": 5.97, "neighbours": 8, "spins": "opposed", "J_meV": -3.3}, {"pair": "V–V", "distance_Å": 6.2, "neighbours": 4, "spins": "parallel", "J_meV": -3.0}, {"pair": "V–V", "distance_Å": 8.1, "neighbours": 2, "spins": "parallel", "J_meV": 4.6}]}, "structure": {"cell": {"a": 4.385, "c": 4.05}, "sites": [["Hf", "2e", 0, 0.5, 0.5], ["V", "1a", 0, 0, 0], ["Au", "1c", 0.5, 0.5, 0], ["N", "1b", 0, 0, 0.5]], "relaxed_in": "r²SCAN", "starting_structure": "a calculated one from the Alexandria database"}, "ground_state": {"method": "r²SCAN", "program": "dft", "energy_above_hull_meV_per_atom": 32, "magnetic_order": "antiferromagnetic"}, "notes_on_the_results": {"notes": ["In this calculation it is a metal.", "All of one atom's couplings add up to: V +227 meV. In such a sum each counts as positive where it favours this order. The model fades them out between 12 and 24 Å, and each sum is of the faded ones, though the chief couplings are given whole. In the model, parallel spins lie 178 meV per spin above this order, with the structure held.", "In the model this order is stable against every small turn, so no spiral, canting or other order lies lower.", "The magnons are from linear spin-wave theory without anisotropy. The higher magnons would be broadened by the electrons' spin flips.", "The response is on a k-mesh of 576 points, with a smearing of 0.1 eV.", "A metal's distant couplings converge slowly. In our test on 142 metals of up to 16 atoms, by the force theorem, a k-mesh 1.5 times as fine, with the couplings faded out by 36 Å, changed the mean-field temperature by a median 1%. It changed those stiffnesses and magnon speeds that we would give as values by a median 3%, and one in ten by over 14%, and it reversed the order's stability against small turns in 9 of the metals."]}, "run_times": {"this_property": ["r²SCAN single point (10 atoms, 100 k-points, spin-polarised, light settings): 11 s on 4 vCPUs (Intel Xeon).", "r²SCAN single point with exchange couplings (10 atoms, 576 k-points, spin-polarised): 2.8 min on 8 vCPUs (Intel Xeon).", "UppASD, classical Heisenberg Monte Carlo temperature scan with the model's ground state and spin waves (2 spins and 754 couplings per cell, supercells of some thousands of spins): 6.1 min on 2 vCPUs (AMD EPYC).", "Together these used 35 vCPU-minutes."]}}